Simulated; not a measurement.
{"material": "amorphous Ga₀.₈Hf₀.₂O₁.₆ on Ge", "family": "amorphous insulators on silicon, germanium and other cubic channels", "design": {"channel": "Ge", "host": "Ga", "guest": "Hf", "share": 0.2, "nitrogen": 0}, "what": "one periodic stack of amorphous Ga₀.₈Hf₀.₂O₁.₆ and Ge(001), with two interfaces", "formula": "Ga44Hf11Ge88O104", "method": "A stack is periodic, with two abrupt interfaces on Ge(001), and has no native oxide, interlayer, hydrogen or fixed charge. The insulator has just enough extra anions to take the electrons of the faces' cut bonds. The insulator was melted and quenched between the faces by the learned potential PET-MAD, with every mass set to 25 u, under restraints that keep the channel whole, its back bonds free of anions, the anions apart and the film unpolarised. Then r²SCAN relaxed it for up to about eight steps at one k-point, with the channel's inner planes held, and lined up the two sides by the potentials at their atoms. The insulator's edges are medians over 6 cells of the glass alone, which PET-MAD quenched and r²SCAN relaxed. They are from PBE0 with 1/ε∞ of exact exchange, in one snapshot of PET-MAD's zero-point and 300 K vibrations. The channel's edges are HSE06's at r²SCAN's lattice, with the valence edge raised as spin–orbit coupling raises r²SCAN's. The code is our DFT code, but for the channel's lattice and spin–orbit shift and the glass's ε∞, which are VASP's.", "check_against_measurements": {"summary": "This method failed its check, against internal photoemission from one group on 12 channels and photoemission from seven groups on silicon. Between channels, a change in the insulator's conduction edge over the channel's valence edge was 0.68 eV off (root mean square), where 0.5 was allowed and predicting no change gives 0.70. A change of insulator was 0.69 eV off for electrons, against 0.64, and 0.87 for holes, against 0.92. Without silica, both were about twice as far off as predicting no change. Against internal photoemission, the conduction edges of insulators other than silica lay 0.5 eV too low on silicon, on average, and 0.5 eV too high on germanium. Barriers for holes were 0.7 eV too high on average, and Al₂O₃'s and HfO₂'s on silicon 0.9 to 2.3 eV too high. Nine of the alloy channels weren't compared, SiGe among them. The channel's gap, which the barrier for electrons subtracts, is unchecked, as are the density, the permittivity and the bonds.", "properties": {}}, "caveats": ["The potential feels no long-range field, and it sets where the ions near the interface end up, and so the interface's dipole. Melting eight pairs again in r²SCAN moved their mean barriers by up to 0.7 eV, and the standard errors leave that out.", "A stack has a gap if r²SCAN gives it over 0.3 eV at its one k-point. The others are averaged in, and the mean is unsound if they are the majority.", "By our own rule, a cell is partly crystallised if its cations' strongest Bragg peak is over half a perfect crystal's. Glassy ones have 0.15 to 0.4 of it, and some lie between.", "The hybrid's gaps of these glasses can miss those of real films by about 2 eV either way. Silica's is 9.9 eV against a measured 8.9 (Afanas'ev and Stesmans, 2000)."], "this_stack": {"electron_barrier_ev": 1.121, "hole_barrier_ev": 3.336, "r2scan_gap_at_one_k_point_ev": 0.829}, "mean_of_all_stacks": {"electron_barrier_ev": 0.815, "hole_barrier_ev": 3.643, "percent_with_a_gap": 90.0}, "partly_crystallised": false, "strongest_bragg_peak_of_the_cations": 0.219, "mean_atom_of_the_channel_faces": {"bonds_to_insulator_anions": 2.062, "bonds_to_insulator_cations": 0.125, "bonds_along_the_face": 0.0, "share_with_under_four_bonds": 0.0}, "largest_force_left_ev_angstrom": 0.163, "quench_ps": 14.4, "structure_from_learned_potential": {"lattice_angstrom": [[11.361, 0.0, 0.0], [0.0, 11.361, 0.0], [0.0, 0.0, 32.812]], "sites_fractional": [["Ge", 0.0003, 0.9738, 0.425], ["Ge", 0.2919, 0.2648, 0.4414], ["Ge", 0.0403, 0.5407, 0.436], ["Ge", 0.2496, 0.7527, 0.4339], ["Ge", 0.5285, 0.0221, 0.4344], ["Ge", 0.7473, 0.2434, 0.4279], ["Ge", 0.4982, 0.4841, 0.4378], ["Ge", 0.7866, 0.7608, 0.431], ["Ge", 0.14, 0.3771, 0.3979], ["Ge", 0.3862, 0.131, 0.3911], ["Ge", 0.1408, 0.8696, 0.3839], ["Ge", 0.3876, 0.6277, 0.395], ["Ge", 0.6283, 0.382, 0.3887], ["Ge", 0.8865, 0.1262, 0.3883], ["Ge", 0.6328, 0.8723, 0.3935], ["Ge", 0.8952, 0.6259, 0.3874], ["Ge", 0.0111, 0.2592, 0.3491], ["Ge", 0.2593, 0.0089, 0.3466], ["Ge", 0.0056, 0.7536, 0.3433], ["Ge", 0.2563, 0.5035, 0.35], ["Ge", 0.5048, 0.2547, 0.3459], ["Ge", 0.7524, 0.0005, 0.3474], ["Ge", 0.5039, 0.7523, 0.3491], ["Ge", 0.7563, 0.5055, 0.3471], ["Ge", 0.125, 0.125, 0.303], ["Ge", 0.375, 0.375, 0.303], ["Ge", 0.125, 0.625, 0.303], ["Ge", 0.375, 0.875, 0.303], ["Ge", 0.625, 0.125, 0.303], ["Ge", 0.875, 0.375, 0.303], ["Ge", 0.625, 0.625, 0.303], ["Ge", 0.875, 0.875, 0.303], ["Ge", 0.0, 0.0, 0.2597], ["Ge", 0.25, 0.25, 0.2597], ["Ge", 0.0, 0.5, 0.2597], ["Ge", 0.25, 0.75, 0.2597], ["Ge", 0.5, 0.0, 0.2597], ["Ge", 0.75, 0.25, 0.2597], ["Ge", 0.5, 0.5, 0.2597], ["Ge", 0.75, 0.75, 0.2597], ["Ge", 0.125, 0.375, 0.2164], ["Ge", 0.375, 0.125, 0.2164], ["Ge", 0.125, 0.875, 0.2164], ["Ge", 0.375, 0.625, 0.2164], ["Ge", 0.625, 0.375, 0.2164], ["Ge", 0.875, 0.125, 0.2164], ["Ge", 0.625, 0.875, 0.2164], ["Ge", 0.875, 0.625, 0.2164], ["Ge", 0.0, 0.25, 0.1731], ["Ge", 0.25, 0.0, 0.1731], ["Ge", 0.0, 0.75, 0.1731], ["Ge", 0.25, 0.5, 0.1731], ["Ge", 0.5, 0.25, 0.1731], ["Ge", 0.75, 0.0, 0.1731], ["Ge", 0.5, 0.75, 0.1731], ["Ge", 0.75, 0.5, 0.1731], ["Ge", 0.125, 0.125, 0.1298], ["Ge", 0.375, 0.375, 0.1298], ["Ge", 0.125, 0.625, 0.1298], ["Ge", 0.375, 0.875, 0.1298], ["Ge", 0.625, 0.125, 0.1298], ["Ge", 0.875, 0.375, 0.1298], ["Ge", 0.625, 0.625, 0.1298], ["Ge", 0.875, 0.875, 0.1298], ["Ge", 0.0059, 0.9893, 0.0843], ["Ge", 0.2542, 0.244, 0.0878], ["Ge", 0.9988, 0.5007, 0.0869], ["Ge", 0.2546, 0.7508, 0.0846], ["Ge", 0.4983, 0.993, 0.082], ["Ge", 0.751, 0.249, 0.0864], ["Ge", 0.4971, 0.5005, 0.0857], ["Ge", 0.7512, 0.752, 0.085], ["Ge", 0.123, 0.3639, 0.0487], ["Ge", 0.3588, 0.1176, 0.0402], ["Ge", 0.1293, 0.863, 0.0375], ["Ge", 0.376, 0.6234, 0.0401], ["Ge", 0.6267, 0.3787, 0.044], ["Ge", 0.8767, 0.1172, 0.0448], ["Ge", 0.6258, 0.8583, 0.0364], ["Ge", 0.8799, 0.6299, 0.0425], ["Ge", 0.979, 0.2658, 0.0045], ["Ge", 0.2146, 0.014, 0.9919], ["Ge", 0.0323, 0.706, 0.9931], ["Ge", 0.2355, 0.4909, 0.0053], ["Ge", 0.5082, 0.2381, 0.0052], ["Ge", 0.7386, 0.016, 0.0002], ["Ge", 0.5323, 0.6968, 0.9914], ["Ge", 0.7663, 0.4927, 0.0012], ["Ga", 0.5702, 0.489, 0.6451], ["O", 0.1862, 0.3478, 0.906], ["O", 0.8973, 0.4813, 0.699], ["O", 0.5774, 0.3471, 0.8128], ["Ga", 0.5297, 0.3036, 0.7615], ["O", 0.3923, 0.3787, 0.4536], ["O", 0.6421, 0.1298, 0.4478], ["O", 0.1376, 0.657, 0.4517], ["Ga", 0.5601, 0.2236, 0.5876], ["Hf", 0.6052, 0.7835, 0.5973], ["O", 0.1439, 0.7561, 0.857], ["O", 0.3003, 0.9624, 0.6302], ["O", 0.682, 0.5322, 0.6833], ["O", 0.3568, 0.9524, 0.7225], ["O", 0.8703, 0.9539, 0.6883], ["Ga", 0.7245, 0.4222, 0.8268], ["Ga", 0.5306, 0.8157, 0.9034], ["Ga", 0.2502, 0.4013, 0.8585], ["Ga", 0.3847, 0.6379, 0.6584], ["Ga", 0.004, 0.5239, 0.6138], ["O", 0.0388, 0.9819, 0.5489], ["Ga", 0.3072, 0.8492, 0.5915], ["Ga", 0.2913, 0.7147, 0.7472], ["O", 0.5126, 0.7633, 0.4792], ["O", 0.3708, 0.8548, 0.8756], ["O", 0.6367, 0.5857, 0.9716], ["Ga", 0.1766, 0.9397, 0.5149], ["O", 0.9165, 0.7581, 0.8583], ["Ga", 0.6164, 0.6598, 0.5011], ["O", 0.3837, 0.3576, 0.7497], ["O", 0.2905, 0.943, 0.9529], ["Ga", 0.9223, 0.931, 0.5074], ["O", 0.4504, 0.8246, 0.5657], ["O", 0.9856, 0.1734, 0.7803], ["O", 0.709, 0.7367, 0.8051], ["Hf", 0.9102, 0.1163, 0.7207], ["Ga", 0.0431, 0.0094, 0.6046], ["O", 0.5697, 0.5157, 0.4827], ["Hf", 0.3464, 0.0206, 0.9016], ["Ga", 0.7107, 0.5817, 0.9173], ["O", 0.8177, 0.7285, 0.7205], ["O", 0.2069, 0.8253, 0.7852], ["O", 0.7302, 0.2156, 0.5632], ["Ga", 0.0373, 0.3946, 0.7], ["O", 0.2417, 0.0693, 0.7755], ["Ga", 0.7601, 0.8042, 0.8574], ["O", 0.9973, 0.1683, 0.8666], ["O", 0.5168, 0.1427, 0.7444], ["O", 0.484, 0.9706, 0.8034], ["O", 0.3979, 0.2087, 0.6693], ["O", 0.9729, 0.5147, 0.4815], ["O", 0.0027, 0.7566, 0.9443], ["O", 0.4389, 0.1355, 0.858], ["O", 0.2404, 0.5695, 0.738], ["O", 0.7948, 0.4996, 0.535], ["Ga", 0.3146, 0.1197, 0.6256], ["Ga", 0.6664, 0.0314, 0.7549], ["Ga", 0.3424, 0.349, 0.6929], ["O", 0.7818, 0.2796, 0.4781], ["O", 0.1032, 0.5576, 0.9777], ["O", 0.6474, 0.1921, 0.8836], ["Hf", 0.13, 0.1255, 0.8189], ["O", 0.7642, 0.0449, 0.9485], ["Ga", 0.9117, 0.869, 0.7361], ["O", 0.9354, 0.7776, 0.5277], ["Ga", 0.3539, 0.3177, 0.9323], ["O", 0.4058, 0.3768, 0.8823], ["O", 0.0415, 0.9879, 0.7313], ["O", 0.5421, 0.1958, 0.5289], ["Ga", 0.037, 0.2638, 0.6279], ["O", 0.8366, 0.3045, 0.8271], ["O", 0.6058, 0.3315, 0.7115], ["O", 0.705, 0.0907, 0.7024], ["O", 0.6868, 0.9493, 0.5891], ["O", 0.9437, 0.3195, 0.5878], ["Ga", 0.994, 0.4653, 0.9383], ["O", 0.1764, 0.7956, 0.7087], ["O", 0.5889, 0.8479, 0.8513], ["Ga", 0.8162, 0.6615, 0.7722], ["O", 0.5099, 0.2551, 0.9504], ["Ga", 0.6891, 0.1729, 0.5054], ["O", 0.7672, 0.6842, 0.477], ["O", 0.7748, 0.4993, 0.7761], ["O", 0.4773, 0.0081, 0.4847], ["O", 0.4661, 0.7408, 0.9461], ["O", 0.2923, 0.1684, 0.9337], ["O", 0.1916, 0.344, 0.7109], ["O", 0.0106, 0.981, 0.8211], ["Ga", 0.2941, 0.7795, 0.8335], ["O", 0.6929, 0.739, 0.9057], ["O", 0.0213, 0.6032, 0.5662], ["O", 0.8333, 0.5115, 0.9493], ["O", 0.3142, 0.9947, 0.5375], ["O", 0.0025, 0.3046, 0.9508], ["O", 0.6186, 0.1397, 0.6335], ["O", 0.2679, 0.7126, 0.6293], ["Hf", 0.1108, 0.1862, 0.9149], ["Ga", 0.4237, 0.8652, 0.5084], ["Ga", 0.1914, 0.9357, 0.7396], ["O", 0.2785, 0.8505, 0.4753], ["Hf", 0.7879, 0.3919, 0.5784], ["O", 0.8296, 0.9958, 0.7665], ["O", 0.5974, 0.8815, 0.7441], ["O", 0.8368, 0.518, 0.6189], ["Ga", 0.7565, 0.4155, 0.7183], ["O", 0.8835, 0.8811, 0.4485], ["O", 0.5243, 0.6423, 0.6279], ["Hf", 0.5912, 0.0334, 0.849], ["O", 0.8711, 0.3759, 0.0136], ["O", 0.9841, 0.2324, 0.6814], ["Ga", 0.6242, 0.124, 0.935], ["O", 0.7543, 0.779, 0.6382], ["O", 0.2543, 0.5187, 0.8227], ["O", 0.2772, 0.1945, 0.4885], ["O", 0.0271, 0.5353, 0.8916], ["O", 0.0077, 0.6491, 0.654], ["Ga", 0.4825, 0.8647, 0.7023], ["O", 0.0897, 0.4157, 0.6428], ["O", 0.4088, 0.7272, 0.7946], ["O", 0.3944, 0.1899, 0.5833], ["O", 0.8868, 0.0541, 0.6156], ["O", 0.096, 0.096, 0.9692], ["O", 0.6136, 0.3801, 0.606], ["Ga", 0.0336, 0.821, 0.8205], ["O", 0.0575, 0.988, 0.4757], ["Ga", 0.5207, 0.2801, 0.8621], ["O", 0.7738, 0.9735, 0.8582], ["O", 0.6595, 0.6939, 0.5529], ["O", 0.0595, 0.8515, 0.6181], ["O", 0.2003, 0.2893, 0.8186], ["O", 0.3393, 0.4153, 0.9757], ["Ga", 0.0512, 0.7621, 0.5682], ["O", 0.6814, 0.4905, 0.8737], ["Ga", 0.5678, 0.1857, 0.6846], ["O", 0.1395, 0.1388, 0.6185], ["Ga", 0.9236, 0.3308, 0.7817], ["Ga", 0.3981, 0.0483, 0.7656], ["O", 0.6089, 0.1141, 0.9962], ["O", 0.5342, 0.9904, 0.9129], ["O", 0.8002, 0.0369, 0.5164], ["Ga", 0.0294, 0.6937, 0.8933], ["O", 0.5633, 0.8984, 0.6568], ["O", 0.6827, 0.1152, 0.8042], ["Hf", 0.2209, 0.4287, 0.7706], ["Hf", 0.7285, 0.9691, 0.6511], ["Ga", 0.7902, 0.065, 0.5715], ["O", 0.1986, 0.8046, 0.5509], ["O", 0.4155, 0.7176, 0.7065], ["Hf", 0.8268, 0.6386, 0.6671], ["Ga", 0.5526, 0.8072, 0.7952], ["O", 0.4111, 0.4736, 0.664], ["O", 0.9574, 0.7572, 0.776], ["Hf", 0.8642, 0.0948, 0.827], ["O", 0.8245, 0.2764, 0.7396], ["Ga", 0.895, 0.6127, 0.5169], ["Ga", 0.3898, 0.1355, 0.5242], ["O", 0.197, 0.0654, 0.8725], ["O", 0.0406, 0.4192, 0.7612], ["Ga", 0.1299, 0.7566, 0.6582]]}, "structure_after_r2scan": {"lattice_angstrom": [[11.361, 0.0, 0.0], [0.0, 11.361, 0.0], [0.0, 0.0, 32.812]], "sites_fractional": [["Ge", 0.9912, 0.9715, 0.4245], ["Ge", 0.2855, 0.2644, 0.4392], ["Ge", 0.0312, 0.5375, 0.4355], ["Ge", 0.2393, 0.7487, 0.433], ["Ge", 0.5197, 0.0204, 0.4333], ["Ge", 0.7396, 0.2393, 0.4282], ["Ge", 0.4919, 0.4823, 0.4361], ["Ge", 0.7785, 0.7597, 0.4301], ["Ge", 0.1335, 0.3762, 0.3979], ["Ge", 0.381, 0.1299, 0.3902], ["Ge", 0.1341, 0.8692, 0.3839], ["Ge", 0.3823, 0.6278, 0.395], ["Ge", 0.6251, 0.38, 0.3887], ["Ge", 0.8813, 0.1261, 0.3887], ["Ge", 0.6258, 0.8709, 0.3935], ["Ge", 0.8895, 0.6256, 0.3873], ["Ge", 0.008, 0.2571, 0.3485], ["Ge", 0.2556, 0.0064, 0.3457], ["Ge", 0.0023, 0.751, 0.3428], ["Ge", 0.253, 0.5017, 0.3497], ["Ge", 0.5028, 0.2526, 0.3453], ["Ge", 0.7493, 0.9981, 0.3474], ["Ge", 0.5004, 0.7501, 0.3481], ["Ge", 0.7536, 0.5031, 0.3464], ["Ge", 0.125, 0.125, 0.303], ["Ge", 0.375, 0.375, 0.303], ["Ge", 0.125, 0.625, 0.303], ["Ge", 0.375, 0.875, 0.303], ["Ge", 0.625, 0.125, 0.303], ["Ge", 0.875, 0.375, 0.303], ["Ge", 0.625, 0.625, 0.303], ["Ge", 0.875, 0.875, 0.303], ["Ge", 0.0, 0.0, 0.2597], ["Ge", 0.25, 0.25, 0.2597], ["Ge", 0.0, 0.5, 0.2597], ["Ge", 0.25, 0.75, 0.2597], ["Ge", 0.5, 0.0, 0.2597], ["Ge", 0.75, 0.25, 0.2597], ["Ge", 0.5, 0.5, 0.2597], ["Ge", 0.75, 0.75, 0.2597], ["Ge", 0.125, 0.375, 0.2164], ["Ge", 0.375, 0.125, 0.2164], ["Ge", 0.125, 0.875, 0.2164], ["Ge", 0.375, 0.625, 0.2164], ["Ge", 0.625, 0.375, 0.2164], ["Ge", 0.875, 0.125, 0.2164], ["Ge", 0.625, 0.875, 0.2164], ["Ge", 0.875, 0.625, 0.2164], ["Ge", 0.0, 0.25, 0.1731], ["Ge", 0.25, 0.0, 0.1731], ["Ge", 0.0, 0.75, 0.1731], ["Ge", 0.25, 0.5, 0.1731], ["Ge", 0.5, 0.25, 0.1731], ["Ge", 0.75, 0.0, 0.1731], ["Ge", 0.5, 0.75, 0.1731], ["Ge", 0.75, 0.5, 0.1731], ["Ge", 0.125, 0.125, 0.1298], ["Ge", 0.375, 0.375, 0.1298], ["Ge", 0.125, 0.625, 0.1298], ["Ge", 0.375, 0.875, 0.1298], ["Ge", 0.625, 0.125, 0.1298], ["Ge", 0.875, 0.375, 0.1298], ["Ge", 0.625, 0.625, 0.1298], ["Ge", 0.875, 0.875, 0.1298], ["Ge", 0.0013, 0.9918, 0.0848], ["Ge", 0.2527, 0.2451, 0.0882], ["Ge", 0.996, 0.5029, 0.0872], ["Ge", 0.2521, 0.7533, 0.0852], ["Ge", 0.4941, 0.9951, 0.0822], ["Ge", 0.7476, 0.2505, 0.0864], ["Ge", 0.4947, 0.5014, 0.0861], ["Ge", 0.7474, 0.7557, 0.0858], ["Ge", 0.1202, 0.3651, 0.0494], ["Ge", 0.3521, 0.1174, 0.0396], ["Ge", 0.1226, 0.8637, 0.0386], ["Ge", 0.3691, 0.6231, 0.041], ["Ge", 0.6194, 0.3775, 0.0434], ["Ge", 0.871, 0.1178, 0.0441], ["Ge", 0.619, 0.8597, 0.0368], ["Ge", 0.872, 0.6308, 0.0438], ["Ge", 0.974, 0.269, 0.0064], ["Ge", 0.2033, 0.0149, 0.9931], ["Ge", 0.0213, 0.7077, 0.9948], ["Ge", 0.2267, 0.4942, 0.0056], ["Ge", 0.5003, 0.2375, 0.0051], ["Ge", 0.731, 0.0156, 0.0003], ["Ge", 0.5203, 0.6993, 0.9927], ["Ge", 0.7582, 0.4943, 0.0031], ["Ga", 0.5496, 0.4857, 0.6444], ["O", 0.1688, 0.3424, 0.9051], ["O", 0.8757, 0.4763, 0.6989], ["O", 0.5574, 0.3438, 0.8131], ["Ga", 0.5086, 0.2995, 0.762], ["O", 0.386, 0.3774, 0.4514], ["O", 0.6334, 0.1264, 0.4477], ["O", 0.129, 0.6525, 0.451], ["Ga", 0.5427, 0.2206, 0.5871], ["Hf", 0.5867, 0.7797, 0.5967], ["O", 0.1228, 0.7548, 0.8582], ["O", 0.2801, 0.9619, 0.6291], ["O", 0.661, 0.5282, 0.683], ["O", 0.3354, 0.9478, 0.7234], ["O", 0.8481, 0.9519, 0.6888], ["Ga", 0.7032, 0.4201, 0.8272], ["Ga", 0.5099, 0.8128, 0.9041], ["Ga", 0.2341, 0.3966, 0.8582], ["Ga", 0.3649, 0.6345, 0.6585], ["Ga", 0.9813, 0.5166, 0.613], ["O", 0.024, 0.9803, 0.5487], ["Ga", 0.2897, 0.8462, 0.5914], ["Ga", 0.2699, 0.711, 0.7475], ["O", 0.5023, 0.7621, 0.4792], ["O", 0.3493, 0.8512, 0.8764], ["O", 0.6223, 0.5871, 0.9735], ["Ga", 0.1627, 0.9351, 0.5144], ["O", 0.8956, 0.7553, 0.8599], ["Ga", 0.6061, 0.6575, 0.5002], ["O", 0.3632, 0.3555, 0.7499], ["O", 0.2743, 0.9411, 0.9535], ["Ga", 0.9094, 0.9298, 0.5068], ["O", 0.4329, 0.8221, 0.5655], ["O", 0.9641, 0.1698, 0.7809], ["O", 0.6874, 0.7322, 0.8056], ["Hf", 0.8902, 0.1128, 0.7211], ["Ga", 0.0262, 0.0075, 0.6042], ["O", 0.5605, 0.5136, 0.4818], ["Hf", 0.3274, 0.018, 0.9022], ["Ga", 0.6904, 0.5765, 0.9188], ["O", 0.7975, 0.7246, 0.7206], ["O", 0.1844, 0.8201, 0.7857], ["O", 0.7176, 0.2132, 0.5632], ["Ga", 0.0171, 0.3914, 0.7004], ["O", 0.2188, 0.0638, 0.7763], ["Ga", 0.7386, 0.8, 0.858], ["O", 0.9772, 0.1661, 0.8673], ["O", 0.4932, 0.1396, 0.7451], ["O", 0.4597, 0.9669, 0.8045], ["O", 0.3772, 0.2063, 0.6689], ["O", 0.9619, 0.5127, 0.4811], ["O", 0.9903, 0.7596, 0.9462], ["O", 0.4203, 0.1343, 0.8584], ["O", 0.2183, 0.5662, 0.7381], ["O", 0.778, 0.4993, 0.5341], ["Ga", 0.2958, 0.1189, 0.6244], ["Ga", 0.6455, 0.0272, 0.7551], ["Ga", 0.3219, 0.346, 0.6932], ["O", 0.7713, 0.2755, 0.4787], ["O", 0.0913, 0.56, 0.9796], ["O", 0.6306, 0.1863, 0.8837], ["Hf", 0.1087, 0.1229, 0.8197], ["O", 0.7491, 0.0314, 0.9475], ["Ga", 0.8897, 0.8658, 0.7364], ["O", 0.9213, 0.7759, 0.5271], ["Ga", 0.3375, 0.3149, 0.9328], ["O", 0.3883, 0.3736, 0.8824], ["O", 0.0199, 0.9838, 0.7319], ["O", 0.5292, 0.1898, 0.5289], ["Ga", 0.0178, 0.2619, 0.6283], ["O", 0.8146, 0.3019, 0.8271], ["O", 0.5847, 0.3271, 0.712], ["O", 0.6795, 0.0863, 0.7026], ["O", 0.6683, 0.9469, 0.5896], ["O", 0.9273, 0.3282, 0.5889], ["Ga", 0.978, 0.4654, 0.9412], ["O", 0.1551, 0.7922, 0.7088], ["O", 0.5674, 0.8451, 0.8518], ["Ga", 0.7945, 0.6585, 0.7723], ["O", 0.4931, 0.2524, 0.9504], ["Ga", 0.6771, 0.1687, 0.5052], ["O", 0.7568, 0.6835, 0.4764], ["O", 0.7531, 0.4962, 0.7763], ["O", 0.4644, 0.0055, 0.4833], ["O", 0.449, 0.7428, 0.9483], ["O", 0.2757, 0.1659, 0.9348], ["O", 0.1714, 0.3387, 0.7114], ["O", 0.9893, 0.9778, 0.822], ["Ga", 0.272, 0.7762, 0.8341], ["O", 0.6708, 0.7324, 0.9054], ["O", 0.002, 0.6005, 0.5664], ["O", 0.8154, 0.5079, 0.9499], ["O", 0.2996, 0.993, 0.5363], ["O", 0.9905, 0.304, 0.9521], ["O", 0.5988, 0.1386, 0.6333], ["O", 0.2489, 0.7115, 0.6298], ["Hf", 0.093, 0.1841, 0.9158], ["Ga", 0.4105, 0.8634, 0.5074], ["Ga", 0.1695, 0.9312, 0.7403], ["O", 0.2655, 0.8442, 0.4756], ["Hf", 0.7679, 0.3914, 0.5771], ["O", 0.8083, 0.9926, 0.7667], ["O", 0.5749, 0.8776, 0.7452], ["O", 0.8131, 0.5178, 0.6182], ["Ga", 0.7345, 0.412, 0.7183], ["O", 0.8718, 0.8825, 0.4479], ["O", 0.504, 0.6393, 0.6276], ["Hf", 0.5697, 0.0301, 0.8489], ["O", 0.8774, 0.3894, 0.0141], ["O", 0.9643, 0.2284, 0.6815], ["Ga", 0.6108, 0.1171, 0.935], ["O", 0.7323, 0.7759, 0.639], ["O", 0.2342, 0.5155, 0.8227], ["O", 0.2677, 0.1951, 0.4865], ["O", 0.0096, 0.5359, 0.8944], ["O", 0.9864, 0.6456, 0.6535], ["Ga", 0.4613, 0.8609, 0.7029], ["O", 0.0695, 0.414, 0.644], ["O", 0.3866, 0.7239, 0.7951], ["O", 0.3771, 0.188, 0.5823], ["O", 0.8707, 0.0536, 0.6156], ["O", 0.0829, 0.0965, 0.9712], ["O", 0.5944, 0.3783, 0.6048], ["Ga", 0.011, 0.8176, 0.8217], ["O", 0.0464, 0.9858, 0.4755], ["Ga", 0.5043, 0.2775, 0.863], ["O", 0.7525, 0.969, 0.8582], ["O", 0.6443, 0.6928, 0.5525], ["O", 0.0399, 0.8493, 0.6182], ["O", 0.1819, 0.2853, 0.8182], ["O", 0.3246, 0.4227, 0.973], ["Ga", 0.0331, 0.7591, 0.5684], ["O", 0.6612, 0.4833, 0.8753], ["Ga", 0.5455, 0.1822, 0.6845], ["O", 0.1214, 0.1388, 0.618], ["Ga", 0.9015, 0.3268, 0.7816], ["Ga", 0.3755, 0.0448, 0.7663], ["O", 0.6052, 0.1189, 0.995], ["O", 0.515, 0.9873, 0.9134], ["O", 0.7841, 0.0311, 0.5167], ["Ga", 0.0101, 0.6942, 0.8953], ["O", 0.5417, 0.8963, 0.6575], ["O", 0.661, 0.1115, 0.8042], ["Hf", 0.1997, 0.4252, 0.7707], ["Hf", 0.7063, 0.9655, 0.6514], ["Ga", 0.7733, 0.0605, 0.5717], ["O", 0.1807, 0.8021, 0.5513], ["O", 0.3947, 0.7136, 0.7069], ["Hf", 0.8066, 0.6349, 0.6668], ["Ga", 0.5304, 0.8032, 0.7961], ["O", 0.3911, 0.4703, 0.6642], ["O", 0.9338, 0.7551, 0.7772], ["Hf", 0.8431, 0.092, 0.8282], ["O", 0.8034, 0.2724, 0.7395], ["Ga", 0.8823, 0.6098, 0.516], ["Ga", 0.3756, 0.1331, 0.5226], ["O", 0.1784, 0.0648, 0.873], ["O", 0.0194, 0.4146, 0.7614], ["Ga", 0.1088, 0.7531, 0.6582]]}, "definitions": "The barrier for holes is the channel's valence edge less the insulator's, and that for electrons is the insulator's conduction edge less the channel's. By our own rule, the glass's valence edge passes over one filled level for every 20 anions, which in oxides usually puts it 0.2 to 0.7 eV under the highest, and with nitrogen can put it further. Its conduction edge passes over up to as many empty levels that are spread over fewer than ten atoms.", "run_times": ["r²SCAN and HSE06 on the channel's crystal in our DFT code (8 atoms): 44 s on 16 vCPUs (Intel Xeon).", "melt, quench and vibrations of the glass with PET-MAD, 6 runs (117 atoms): 2,492 to 3,789 s each on 4 vCPUs (AMD EPYC).", "r²SCAN relaxation of the glass in our DFT code, 6 runs (117 atoms): 137 to 521 s each on 16 vCPUs (AMD EPYC, Intel Xeon).", "levels of the glass in our DFT code, once with HSE06 and twice with dielectric-dependent PBE0, 6 runs (117 atoms): 489 to 868 s each on 16 vCPUs (AMD EPYC).", "melt and quench of the insulator on the channel with PET-MAD, 10 runs (247 atoms): 598 to 1,613 s each on 16 vCPUs (AMD EPYC, Intel Xeon).", "r²SCAN relaxation of the stack in our DFT code, 10 runs (247 atoms): 286 to 769 s each on 16 vCPUs (Intel Xeon)."]}